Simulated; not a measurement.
{"formula": "C4H5CdClN2O3", "space_group": "P2_1/c", "property": "effective masses", "method": {"name": "r²SCAN+rVV10 without spin–orbit coupling or phonons, as the bare bands' conductivity masses, averaged over each edge's carriers at 300 K", "program": "The DFT code and BoltzTraP2 26.3.1"}, "notes": ["The layers lie in the bc plane.", "A carrier's mass is the harmonic mean over directions.", "The distance to the next band is the least at one k-point, among the states within 0.1 eV of the edge.", "A density-of-states mass gives the effective density of states at 300 K, and can lie under the conductivity mass where a band isn't parabolic.", "Values are capped at 50 mₑ. A heavier mass is only rough, and the interpolation's noise can make it far too light.", "Coordinates of k are in the reciprocal axes of the conventional cell.", "The remaining notes are on the crystal's structure and ground state.", "The gap in r²SCAN+rVV10 is typically 20 to 30% too narrow, by our tests."], "caution": "Some of these results are doubtful; see the notes after them.", "structure": {"cell": {"a": 6.837, "b": 10.279, "c": 10.858, "beta": 112.74}, "sites": [["Cd", "4e", 0.186, 0.141, 0.4989], ["C", "4e", 0.2248, 0.1442, 0.2106], ["C", "4e", 0.2422, 0.0725, 0.0972], ["C", "4e", 0.2621, 0.5681, 0.4491], ["C", "4e", 0.2745, 0.5597, 0.5791], ["O", "4e", 0.192, 0.235, 0.6984], ["O", "4e", 0.2396, 0.0781, 0.3123], ["O", "4e", 0.4421, 0.6442, 0.9096], ["N", "4e", 0.2129, 0.1391, 0.9856], ["N", "4e", 0.2247, 0.0529, 0.8979], ["H", "4e", 0.2107, 0.0869, 0.8066], ["H", "4e", 0.2784, 0.6489, 0.3903], ["H", "4e", 0.3006, 0.6384, 0.6492], ["H", "4e", 0.3726, 0.5651, 0.8606], ["H", "4e", 0.3931, 0.6467, 0.9827], ["Cl", "4e", 0.2178, 0.589, 0.1139]], "relaxed_in": "r²SCAN+rVV10", "starting_structure": "a measured one from the Crystallography Open Database"}, "values": {"electron_mass_mₑ": 12, "electron_masses_by_direction_mₑ": {"at 23° from a": 8.3, "along b": 12, "at 23° from the normal to the ab plane": 22}, "electron_mass_within_layers_mₑ": 12, "electron_density_of_states_mass_mₑ": 10, "effective_density_of_conduction_states_at_300_K_per_cm3": 8.3e+20, "conduction_bottom_at": "near k = (0.15, 0, 0.3)", "distance_to_the_next_conduction_band_eV": 0.0, "hole_mass_mₑ": "over 50", "hole_masses_by_direction_mₑ": {"along a": 48, "along b": "over 50", "normal to the ab plane": "over 50"}, "hole_mass_within_layers_mₑ": "over 50", "hole_density_of_states_mass_mₑ": 29, "effective_density_of_valence_states_at_300_K_per_cm3": 3.8e+21, "valence_top_at": "zone-boundary point k = (0.5, 0, 0)", "distance_to_the_next_valence_band_eV": 0.0}, "ground_state": {"method": "r²SCAN+rVV10", "program": "dft", "energy_above_hull_meV_per_atom": 164, "magnetic_order": "none"}, "notes_on_the_results": {"notes": ["Holes, whose edge lies at the zone-boundary point k = (0.5, 0, 0): 48.1 mₑ along a, 930 along b and 1500 normal to the ab plane, with a harmonic mean of 130. Within the layers the mass runs from 250 mₑ along c to 930 along b, with a harmonic mean of 400. Their density-of-states mass, with all bands and valleys, is 28.6 mₑ. At the edge's own wavevector, the next band lies 0.01 eV lower. Among the states within 0.1 eV of the edge, that vertical distance falls to zero."], "on_the_method": {"known_error": "We have no test on bands as narrow as its electrons' and holes', whose masses depend strongly on the functional, and whose real carriers often hop as small polarons."}}, "run_times": {"this_property": ["r²SCAN+rVV10 single point with band energies, 6 runs (64 atoms, 20 k-points): from 41 s (bands at 1 k-point) to 6.8 min (bands at 320 k-points) on 16 vCPUs, summing to 18 min.", "BoltzTraP2, band interpolation and Boltzmann transport (64 atoms, 14 bands, 337 irreducible k-points): 4 s on 4 vCPUs (Intel Xeon).", "Together these used 4.8 vCPU-hours."]}}